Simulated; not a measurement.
{"formula": "Sr2MnAs2", "space_group": "Ibam", "property": "lattice thermal conductivity", "of": {"temperature_K": 600}, "method": {"name": "the phonons' Boltzmann equation with three-phonon, four-phonon and isotope scattering but none by spins, and wave-like tunnelling between branches, on forces from r²SCAN+rVV10", "program": "The DFT code, phono3py 4.13 and FourPhonon 1.3, with our own scripts for the force constants", "known_error": "In our test of r²SCAN near 300 K on 44 crystals that are bonded in three dimensions, it lay typically 13% above single crystals' measured values and 50% above polycrystals', and one in ten was off by a factor of 2. None of those was a metal or a magnet, or held hydrogen."}, "notes": ["The crystal is taken as perfectly ordered, and any mixing of its elements on one kind of site, as in a solid solution, would usually lower the conductivity, and greatly if their masses differ widely.", "The conductivity is a mean over directions, for the perfect lattice as it is at 0 K, whether or not that survives to this temperature.", "The force constants were fitted to the forces in 64 randomly displaced supercells, with Born charges found by perturbation theory with PBEsol+U, on the crystal as relaxed in that, with a U of 3.9 eV on Mn.", "The strongest bonds set the cubic forces' share, which says little of a loosely held atom.", "The carriers' medians are weighted by the heat that each mode carries, and that of the free path needn't be the product of the other two. These medians follow whichever modes still carry the heat, so more scattering can raise them.", "Branches are counted from the lowest at each wavevector.", "The phonons' mesh has 990 wavevectors, and a listed mode's share of the heat is that of all its equivalent wavevectors together. The modes nearest Γ also stand for the longer waves that the mesh misses, so their shares, and those of the lowest frequencies, depend on the mesh.", "Tunnelling between branches is in the conductivity, and is left out of the shares of the heat and of the medians.", "The heat capacity and the diffusivity too are the vibrations' alone.", "Wavevectors q are in the reciprocal axes of the conventional cell. After ≡ comes the shortest equivalent one.", "The remaining notes are on the crystal's structure and ground state.", "Without a U, the gap in r²SCAN+rVV10 of a compound with moments on an open d shell can be several times too narrow.", "r²SCAN+rVV10 can choose the wrong magnetic order, or give one to a crystal that really has none."], "values": {"conductivity_W_per_m_K": 1.4, "conductivity_by_axis_W_per_m_K": {"a": 1.3, "b": 1.2, "c": 1.9}, "isotopically_pure_conductivity_W_per_m_K": 1.4, "conductivity_in_100_nm_grains_W_per_m_K": 1.2, "conductivity_by_axis_within_one_100_nm_grain_W_per_m_K": {"a": 1.1, "b": 0.93, "c": 1.6}, "frequency_below_which_heat_is_carried_in_100_nm_grains_cm-1": {"50%": 53, "90%": 124}, "percent_of_heat_by_the_lowest_three_branches_in_100_nm_grains": 64, "lattice_thermal_diffusivity_mm2_per_s": 0.94, "isochoric_heat_capacity_MJ_per_m3_K": 1.52, "heat_carriers": {"median_free_path_nm": 12, "median_speed_km_per_s": 2.2, "median_lifetime_ps": 4.8, "percent_of_heat_capacity_that_carries_half_the_heat": 1.4}, "frequency_below_which_heat_is_carried_cm-1": {"50%": 47, "90%": 118}, "percent_of_heat_by_frequency_cm-1": {"0 to 20": 15, "20 to 40": 27, "40 to 60": 22, "60 to 80": 11, "80 to 100": 8, "100 to 120": 8, "120 to 140": 5, "over 140": 5}, "percent_of_heat_by_branch": {"1": 22, "2": 24, "3": 24, "4": 3, "5": 2, "6": 2, "7 to 30": 22}, "modes_that_carry_the_most_heat": [{"branch": 3, "at": "q = (1/9, 1/5, 1/11)", "equivalent_wavevectors": 8, "frequency_cm-1": 38, "speed_km_per_s": 4.1, "lifetime_ps": 12, "percent_of_heat": 3.0}, {"branch": 3, "at": "q = (0, 1/5, 1/11)", "equivalent_wavevectors": 4, "frequency_cm-1": 29, "speed_km_per_s": 4.0, "lifetime_ps": 17, "percent_of_heat": 2.1}, {"branch": 1, "at": "q = (0, 1/5, 0)", "equivalent_wavevectors": 2, "frequency_cm-1": 12, "speed_km_per_s": 2.2, "lifetime_ps": 82, "percent_of_heat": 1.9}, {"branch": 1, "at": "q = (0, 0, 1/11)", "equivalent_wavevectors": 2, "frequency_cm-1": 11, "speed_km_per_s": 2.3, "lifetime_ps": 80, "percent_of_heat": 1.8}, {"branch": 3, "at": "q = (1/9, 1/5, 0)", "equivalent_wavevectors": 4, "frequency_cm-1": 32, "speed_km_per_s": 4.1, "lifetime_ps": 12, "percent_of_heat": 1.6}, {"branch": 3, "at": "q = (1/9, 0, 1/11)", "equivalent_wavevectors": 4, "frequency_cm-1": 32, "speed_km_per_s": 4.3, "lifetime_ps": 10, "percent_of_heat": 1.6}, {"branch": 2, "at": "q = (1/9, 0, 1/11)", "equivalent_wavevectors": 4, "frequency_cm-1": 17, "speed_km_per_s": 2.4, "lifetime_ps": 32, "percent_of_heat": 1.5}, {"branch": 2, "at": "q = (0, 1/5, 0)", "equivalent_wavevectors": 2, "frequency_cm-1": 12, "speed_km_per_s": 2.2, "lifetime_ps": 61, "percent_of_heat": 1.4}], "heat_capacity_weighted_anharmonic_linewidth_percent_of_frequency": 3.4, "cubic_forces_at_classical_thermal_displacements_percent_of_harmonic": 26, "four_phonon_percent_of_heat_carrying_phonons_scattering": 13, "tunnelling_percent_of_conductivity": 14}, "structure": {"cell": {"a": 6.72, "b": 12.798, "c": 6.26}, "sites": [["Sr", "8j", 0.1847, 0.3575, 0], ["Mn", "4a", 0, 0, 0.25], ["As", "8j", 0.2134, 0.1117, 0]], "relaxed_in": "r²SCAN+rVV10", "starting_structure": "a calculated one, made by putting other elements into a structure from the Materials Project or the Crystallography Open Database and relaxing it with the learned potential PET-OMat"}, "ground_state": {"method": "r²SCAN+rVV10", "program": "dft", "energy_above_hull_meV_per_atom": 0, "magnetic_order": "antiferromagnetic"}, "notes_on_the_results": {"notes": ["The forces are those of the antiferromagnetic state that was calculated, at 0 K. Its spins then have less symmetry than the crystal, so the fit averages the force constants over their domains, and misses the harmonic forces by 0.5%. Heat that the spins carry is left out, and so is their scattering of phonons. That scattering would lower the lattice's part, above all where the spins are disordered. In our test at 300 K, MnF₂, MnO and MnTe, and NiO and Fe₂O₃ with a U, came out at 0.7 to 1.4 times their measured conductivities, but Cr₂O₃ at 3.4 times.", "The conductivity would be 14% higher without four-phonon scattering, and 1% lower in the relaxation-time approximation.", "Our own correction for the longest sound waves, which phono3py's mesh samples poorly, gives 9% of the conductivity.", "The grains' walls are taken to scatter every phonon. The conductivity in grains includes 0.20 W/(m K) of tunnelling, which was calculated again with the walls' scattering added to the modes' widths. The values by axis within one grain include tunnelling.", "Tunnelling isn't calculated again for the mean values without four-phonon scattering and with one isotope of each element, but is held at 0.20 W/(m K).", "By the fitted force constants, the lowest optical mode at Γ is 82 cm⁻¹, moving the atoms mostly along b, with 75% of its kinetic energy on Sr, 15% on As and 10% on Mn; and the lowest mode of the waves that double the cell, at the zone-boundary point q = (0, 0, 1) ≡ (0, 1, 0), is 40 cm⁻¹, moving the atoms mostly along a, with 49% of its kinetic energy on As, 35% on Sr and 17% on Mn. A mode can be low because its atoms are heavy, so these shares needn't show which atom is held most loosely.", "A separate calculation of its harmonic spectrum, by frozen waves, found no imaginary mode at its own wavevectors."]}, "run_times": {"this_property": ["Drawing of randomly displaced supercells: 1 s on 4 vCPUs (AMD EPYC).", "r²SCAN+rVV10 single point, 68 runs (spin-polarised): from 34 s (60 atoms, 6 k-points) to 2.9 min (100 atoms, 2×2×2 k-mesh) on 16 vCPUs (AMD EPYC), summing to 83 min.", "PBEsol+U single point (20 atoms, 25 k-points, spin-polarised): 24 s on 4 vCPUs (AMD EPYC).", "PBEsol+U single point (20 atoms, 100 k-points, spin-polarised): 24 s on 16 vCPUs (AMD EPYC).", "PBEsol+U relaxation (20 atoms, 25 k-points, spin-polarised, 6 steps): 19 s on 16 vCPUs (AMD EPYC).", "PBEsol+U single point with band energies, 3 runs (20 atoms, 100 k-points, spin-polarised): from 22 s (bands at 10 k-points) to 49 s (bands at 64 k-points) on 16 vCPUs (AMD EPYC), summing to 94 s.", "PBEsol+U DFPT permittivity and Born charges with their ground state (20 atoms, 60 k-points, further k-points of its own for the field's response, spin-polarised): 3.3 min on 16 vCPUs (AMD EPYC).", "phono3py and FourPhonon, phonon Boltzmann transport with three-phonon scattering and randomly sampled four-phonon processes, after a fit of force constants to given forces (10 atoms, 990 three-phonon q-points): 3.5 min on 16 vCPUs (AMD EPYC).", "Together these used 25 vCPU-hours."]}}